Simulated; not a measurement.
{"formula": "Ba2AuNpS5", "space_group": "Cmc2_1", "property": "magnetic ground state among collinear orders", "method": {"name": "r²SCAN+rVV10", "program": "dft", "known_error": "On compounds of Ce, Yb and the actinides in our tests, it told rightly whether a magnet has a net moment or is an antiferromagnet in 29 of 41, and gave moments to 30 of 43 that have no magnetic order."}, "notes": ["The moments are spins alone, and a site's is that within a sphere whose radius is about 0.4 of its atom's shortest bond.", "A label such as S1 counts that element's sites, in the structure's order.", "The values with spin–orbit coupling rest on a further run, with no atom moved and the spins started along c. All the others leave it out. A small change in an actinide's spin doesn't show that the coupling matters little.", "The polarisation is averaged over about 0.1 eV.", "A partly filled 5f shell has several states in r²SCAN, and a calculation can end in one that is up to 0.1 eV per atom above the lowest, with another gap and another ranking of the magnetic orders.", "The moments on neptunium are the spins alone, without the orbital moment, which opposes the spin and is usually as large or larger. The real moments on neptunium, and their order, may be quite different, or they may vanish.", "r²SCAN puts the filled 5f levels of neptunium too high and the empty ones too low, which can close a gap, and then makes its magnetic order and spin polarisation unreliable.", "r²SCAN+rVV10 can give a metal moments that are too large, or that the real one lacks, and can choose the wrong order."], "caution": "Some of these results are doubtful; see the notes after them.", "values": {"magnetic_order": "ferrimagnetic", "kind_of_order_is_decided_in_this_method": true, "net_moment_μB_per_formula_unit": 0.26, "magnetisation_T": 0.013, "site_moments_μB": {"Au": [0.06, -0.06], "Np": [2.91, -2.59], "S1": [0.15, -0.1], "S2": [0.09, -0.05], "S3": [0.1, -0.04], "S4": [0.12, -0.05]}, "spin_polarisation_at_fermi_level_percent": 38, "with_spin_orbit": {"sizes_of_spin_moments_μB": {"Np": {"from": 2.52, "to": 2.73}}, "net_spin_moment_μB_per_formula_unit": 0.17}, "without_it_on_the_same_k_points": {"sizes_of_spin_moments_μB": {"Np": {"from": 2.58, "to": 2.91}}, "net_spin_moment_μB_per_formula_unit": 0.3}, "list_of_orders_from_another_structure_or_filling": [{"order": "the ground state's order (spins opposed in none of the Np–Np pairs at 4.11 Å, all at 6.91 Å and none at 9.13 Å)", "energy_meV_per_magnetic_atom": -46}, {"order": "spins opposed in all of the Np–Np pairs at 4.11 Å, half at 6.91 Å and half at 9.13 Å", "energy_meV_per_magnetic_atom": -20}, {"order": "spins opposed in none of the Np–Np pairs at 4.11 Å, half at 6.91 Å and all at 9.13 Å", "energy_meV_per_magnetic_atom": -17.6}, {"order": "spins opposed in none of the Np–Np pairs at 4.11 Å, half at 6.91 Å and none at 9.13 Å", "energy_meV_per_magnetic_atom": -17.1}, {"order": "parallel spins", "energy_meV_per_magnetic_atom": 0}]}, "structure": {"cell": {"a": 4.079, "b": 17.923, "c": 12.71}, "sites": [["Ba", "4a", 0, 0.1179, 0], ["Ba", "4a", 0, 0.1233, 0.369], ["Au", "4a", 0, 0.4552, 0.2532], ["Np", "4a", 0, 0.1971, 0.6781], ["S", "4a", 0, 0.0499, 0.6499], ["S", "4a", 0, 0.297, 0.0379], ["S", "4a", 0, 0.3018, 0.3212], ["S", "4a", 0, 0.3421, 0.6829], ["S", "4a", 0, 0.4979, 0.9281]], "relaxed_in": "r²SCAN+rVV10", "starting_structure": "a calculated one from the Alexandria database"}, "ground_state": {"method": "r²SCAN+rVV10", "program": "dft", "energy_above_hull_meV_per_atom": 68}, "notes_on_the_results": {"notes": ["By their coarse meshes of k-points, the list's energies can be several meV off.", "Spins are parallel out to 4.08 Å, and opposed in all of the Np–Np pairs at 6.94 Å and in none at 8.16 Å.", "This is the lowest state found from eight collinear starts. The list's distances and energies, per Np, are from rougher runs with fewer k-points, on the structure to which parallel spins first relaxed. With the two compared states relaxed and with the full k-points, this state lies 4.0 meV per Np below parallel spins. The list leaves out further states, from −3.0 up.", "Parallel spins gain 132 meV per Np by a distortion that changes the crystal's symmetry, to which an opposed order led, and the comparison allows for that. Much of that gain may come from another filling of the f orbitals, and not from the atoms' moves.", "A distortion to a lower symmetry strains the crystal by up to 0.3% and shifts atoms by up to 0.09 Å, which is averaged out in the structure that is given. Before that averaging, half of Np has 6 S at 2.57 to 2.72 Å and half has 6 S (1 at 2.63, 3 at 2.73 and 2 at 2.75 Å).", "The list is from before parallel spins gained 132 meV per Np, so its differences hold much of that gain, and aren't couplings of the spins.", "Spin–orbit coupling takes the ground state's density of states at the Fermi level from 0.18 to 0.41 per eV per atom."]}}